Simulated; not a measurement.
{"formula": "Sc2I2Br", "space_group": "C2/m", "property": "band gap", "method": {"name": "HSE06, without phonons or spin–orbit coupling, but for the values that name the coupling", "program": "dft", "known_error": "In our tests on 27 semiconductors to which it gave under 1 eV, HSE06 missed the measured gap by 0.2 eV on average."}, "notes": ["HSE06's band edges were sought on its k-mesh, at points where the ground state's bands lie at or near their edges, and where its own levels pointed to a narrower gap. So a place that symmetry doesn't fix is usually taken from those bands, and is only rough.", "The change that spin–orbit coupling makes to the gap is from HSE06 made self-consistent with it.", "Coordinates of k are in the reciprocal axes of the conventional cell."], "values": {"band_gap_eV": 0.99, "gap_type": "indirect", "valence_top_at": "Γ", "conduction_bottom_at": "near k = (0, 0.43, 0.5)", "least_direct_gap_eV": 1.24, "least_direct_gap_at": "Γ", "band_gap_with_spin_orbit_eV": 0.98, "least_direct_gap_with_spin_orbit_eV": 1.23}, "structure": {"cell": {"a": 17.588, "b": 3.798, "c": 10.221, "beta": 109.08}, "sites": [["Sc", "4i", 0.0677, 0, 0.2382], ["Sc", "4i", 0.4212, 0, 0.0287], ["I", "4i", 0.2038, 0, 0.1435], ["I", "4i", 0.3724, 0, 0.543], ["Br", "4i", 0.0839, 0, 0.7733]], "relaxed_in": "r²SCAN+rVV10", "starting_structure": "a calculated one from the Open Quantum Materials Database"}, "ground_state": {"method": "r²SCAN+rVV10", "program": "dft", "energy_above_hull_meV_per_atom": 1, "band_gap_eV": 0.6, "band_gap_with_spin_orbit_eV": 0.59, "magnetic_order": "none"}, "run_times": {"this_property": ["HSE06 single point with band energies, 2 runs (10 atoms): 7 s (15 k-points, bands at 2 k-points) and 18 s (60 k-points, bands at 7 k-points) on 16 vCPUs (AMD EPYC).", "HSE06+SOC single point with band energies (10 atoms, 15 k-points, bands at 2 k-points): 51 s on 16 vCPUs (AMD EPYC).", "Together these used 20 vCPU-minutes."]}}